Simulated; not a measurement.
{"formula": "PbZrO3", "space_group": "Pbam", "property": "a dopant's or impurity's charge states, levels and formation energy", "of": {"defect": "B on O's site", "site": ["O", "4f", 0, 0.5, 0.2687]}, "series": ["Guests on O's site in PbZrO3 (Pbam)", "B on O's site in different crystals"], "results": {"r²SCAN": {"method": {"name": "r²SCAN supercell at one k-point, searched from several starting structures in PBEsol, corrected for its size, and set against HSE06's band edges", "program": "VASP 6.6.1 for the supercells and the alignment of the band edges, and our DFT code for the host's permittivities, gap in HSE06 and competing phases, with our own scripts for the search, the relaxations and the size correction", "known_error": "As it's run here, against 16 measured levels of s and p elements on a site (12 in Si or Ge), this method was 0.09 eV off on average, or 7% of the gap (34% at worst), where guessing mid-gap is 31% off. That passed our mark. It gave no value for 2 more. The tests of the method as it's run here weren't blind: the calculation, and our rules for which values count, were refined after results on those cases had been seen, though nothing was fitted to them. Formation energies were checked only for 8 interstitial 3d metals in Si, and were 0.43 eV (16%) from measured ones on average, and mostly too low.", "formation_energies": "They are VASP's, and aren't shifted to our DFT code's, since no repeat in that code gave one. Only one of the host's elements is set by our DFT code's formation energy of the host. VASP's PAW files here are lighter, and on 247 binary compounds such files' formation energies differed from our DFT code's by 2% on average, but by up to 0.6 eV an ion in oxides."}, "values": {"stable_charges": null, "transition_levels": null, "formation_energy_with_fermi_level_at_valence_band_top_eV": null, "formation_energy_with_fermi_level_in_mid_gap_eV": null}}, "HSE06": {"method": {"name": "HSE06 supercell at one k-point, with the atoms relaxed from where r²SCAN left them after a search in PBEsol, and corrected for its size", "program": "Our DFT code, after the semilocal runs in VASP 6.6.1, with our own scripts for the search, the relaxations and the size correction", "known_error": "As it's run here, against 18 measured levels of s and p elements on a site (13 in Si or Ge), this method was 0.08 eV off on average, or 9% of the gap (36% at worst), and mostly too high, where guessing mid-gap is 32% off. That passed our mark. The tests of the method as it's run here weren't blind: the calculation, and our rules for which values count, were refined after results on those cases had been seen, though nothing was fitted to them."}, "values": {"stable_charges": null, "transition_levels": null}}, "DD-RSH-CAM": {"method": {"name": "DD-RSH-CAM supercell at one k-point, with the atoms relaxed from where r²SCAN left them after a search in PBEsol, and corrected for its size", "program": "Our DFT code, after the semilocal runs in VASP 6.6.1, with our own scripts for the search, the relaxations and the size correction", "known_error": "As it's run here, against 16 measured levels of s and p elements on a site (13 in Si or Ge), this method was 0.10 eV off on average, or 10% of the gap (42% at worst), and mostly too high, where guessing mid-gap is 31% off. That passed our mark. It gave no value for 2 more. The tests of the method as it's run here weren't blind: the calculation, and our rules for which values count, were refined after results on those cases had been seen, though nothing was fitted to them."}, "values": {"stable_charges": null, "transition_levels": null}}}, "agreement": "No functional gave this defect settled charges or levels, so there are none to compare.", "explaining_quantities": {"about": "These are for the first supercell, and the charges that came out stable, except those whose energy is only an estimate. Each functional relaxes from the last one's structure, and stops once it's predicted to gain under 8 meV more (16 in r²SCAN, after its first step), so distances may be a few hundredths of an Å off its own minimum, or still the last one's. One k-point can split bonds that should be equal, by as much as 6% for a soft centre in a narrow gap, and so a splitting of that size doesn't show a real distortion. A guest's move off its site may be false too. Orbitals are Kohn–Sham ones at the supercell's one k-point, which misses the band edges, and count from that functional's own valence-band top with no correction for the cell's charge, so they aren't transition levels. The nearest atoms needn't all be bonded.", "host_band_edges_on_r²SCAN's_structure_with_the_mean_potentials_aligned": {"r²SCAN": {"valence_band_top_eV": 0.0, "conduction_band_bottom_eV": 3.27}, "HSE06": {"valence_band_top_eV": -0.44, "conduction_band_bottom_eV": 3.41}}, "r²SCAN": {"moments_and_shares": "within VASP's atomic spheres", "nearest_atoms_of_the_replaced_atom_Å": {"Zr": [2.05, 2.05]}, "by_charge": {"+5": {"is_settled": false, "nearest_atoms_Å": {"O": [1.37, 1.38, 1.4]}, "guest_off_its_site_Å": 2.43, "largest_move_of_a_host_atom_Å": 1.22, "the_cell's_moment_μB": 0, "highest_filled_orbital": {"eV": -0.17, "percent_on_the_guest": 0}, "lowest_empty_orbital": {"eV": 3.28, "percent_on_the_guest": 0}}, "+4": {"is_settled": false, "nearest_atoms_Å": {"O": [1.38, 1.38, 1.4]}, "guest_off_its_site_Å": 2.53, "largest_move_of_a_host_atom_Å": 1.02, "the_cell's_moment_μB": 1, "moment_on_the_guest_μB": 0.0, "highest_filled_orbital": {"eV": 1.95, "percent_on_the_guest": 0}, "lowest_empty_orbital": {"eV": 2.94, "percent_on_the_guest": 0}}, "-3": {"is_settled": false, "nearest_atoms_Å": {"Zr": [2.3, 2.3], "Pb": [2.53, 2.53, 2.53, 2.54]}, "guest_off_its_site_Å": 0.12, "largest_move_of_a_host_atom_Å": 0.61, "the_cell's_moment_μB": 0, "highest_filled_orbital": {"eV": 1.46, "percent_on_the_guest": 35}, "lowest_empty_orbital": {"eV": 3.64, "percent_on_the_guest": 0}}, "-5": {"is_settled": false, "nearest_atoms_Å": {"Zr": [2.34, 2.35], "Pb": [2.39, 2.44, 2.51, 2.52]}, "guest_off_its_site_Å": 0.12, "largest_move_of_a_host_atom_Å": 0.81, "the_cell's_moment_μB": 0, "highest_filled_orbital": {"eV": 2.24, "percent_on_the_guest": 0}, "lowest_empty_orbital": {"eV": 3.54, "percent_on_the_guest": 1}}}}, "HSE06": {"moments_and_shares": "Hirshfeld's and Voronoi's, in our DFT code", "nearest_atoms_of_the_replaced_atom_Å": {"Zr": [2.03, 2.03]}, "by_charge": {"+5": {"is_settled": false, "nearest_atoms_Å": {"O": [1.37, 1.37, 1.39]}, "guest_off_its_site_Å": 2.39, "largest_move_of_a_host_atom_Å": 1.27, "the_cell's_moment_μB": 0, "highest_filled_orbital": {"eV": -0.18, "percent_on_the_guest": 1}, "lowest_empty_orbital": {"eV": 4.05, "percent_on_the_guest": 0}}, "-3": {"is_settled": false, "nearest_atoms_Å": {"Zr": [2.32, 2.32], "Pb": [2.51, 2.51, 2.52, 2.52]}, "guest_off_its_site_Å": 0.12, "largest_move_of_a_host_atom_Å": 0.67, "the_cell's_moment_μB": 0, "highest_filled_orbital": {"eV": 1.59, "percent_on_the_guest": 31}, "lowest_empty_orbital": {"eV": 4.26, "percent_on_the_guest": 3}}, "-5": {"is_settled": false, "nearest_atoms_Å": {"Zr": [2.35, 2.36], "Pb": [2.38, 2.42, 2.46, 2.48]}, "guest_off_its_site_Å": 0.1, "largest_move_of_a_host_atom_Å": 0.88, "the_cell's_moment_μB": 0, "highest_filled_orbital": {"eV": 2.47, "percent_on_the_guest": 2}, "lowest_empty_orbital": {"eV": 4.16, "percent_on_the_guest": 3}}}}}, "structure": {"host": {"relaxed_in": "r²SCAN", "relaxed_by": "our DFT code", "cell": {"a": 5.916, "b": 11.826, "c": 8.22}, "sites": [["Pb", "4g", 0.2027, 0.1301, 0], ["Pb", "4h", 0.1936, 0.1242, 0.5], ["Zr", "8i", 0.2397, 0.3762, 0.2504], ["O", "4e", 0, 0, 0.2963], ["O", "4f", 0, 0.5, 0.2687], ["O", "4g", 0.1987, 0.9032, 0], ["O", "4h", 0.2235, 0.8446, 0.5], ["O", "8i", 0.0328, 0.2382, 0.2205]], "starting_structure": "a measured one from the Crystallography Open Database"}, "defect_in_r²SCAN": {"supercell_vectors_Å": [[-5.916, 0.0, 8.22], [5.916, 0.0, 8.22], [0.0, 11.826, 0.0]], "the_16_nearest_atoms_from_the_guest_by_charge_Å": {"+5, not settled": [["O", -1.26, 0.55, -0.02], ["O", 0.3, -1.34, 0.14], ["O", 1.07, 0.9, -0.06], ["Pb", 0.07, -0.54, -2.56], ["Pb", 0.12, -0.27, 2.65], ["Zr", -0.07, 2.78, 0.11], ["Zr", 2.96, -0.34, 0.06], ["O", -0.29, 2.33, 2.14], ["Zr", -3.24, -0.22, 0.05], ["O", 2.52, -0.73, -1.95], ["O", 2.55, -0.32, 2.09], ["O", -0.42, 2.85, -1.96], ["Zr", 0.01, -3.49, 0.02], ["O", 0.22, -3.1, -2.01], ["O", -3.16, -0.14, 2.12], ["O", -3.21, -0.65, -1.96]], "+4, not settled": [["O", -1.3, 0.44, -0.01], ["O", 0.45, -1.3, 0.15], ["O", 1.0, 0.97, -0.09], ["Pb", -0.13, -0.6, -2.56], ["Pb", -0.1, -0.37, 2.65], ["Zr", -0.22, 2.77, 0.11], ["Zr", 2.81, -0.39, 0.05], ["O", -0.42, 2.3, 2.13], ["O", 2.39, -0.72, -1.97], ["O", 2.48, -0.28, 2.08], ["Zr", -3.3, -0.31, 0.06], ["Zr", -0.2, -3.45, 0.03], ["O", -0.56, 2.8, -1.97], ["O", 0.01, -3.05, -1.99], ["O", -3.29, -0.19, 2.12], ["O", -3.38, -0.7, -1.96]], "-3, not settled": [["Zr", -1.59, 1.66, -0.01], ["Zr", 1.6, -1.65, -0.01], ["Pb", 1.39, 1.21, 1.73], ["Pb", -1.39, -1.21, 1.73], ["Pb", -1.33, -1.19, -1.8], ["Pb", 1.34, 1.2, -1.79], ["O", -1.91, 1.19, -2.08], ["O", 1.92, -1.19, -2.08], ["O", -3.09, 0.09, 0.41], ["O", 3.09, -0.09, 0.42], ["O", -0.29, 3.22, -0.27], ["O", 0.3, -3.22, -0.26], ["O", -1.67, 1.93, 2.03], ["O", 1.68, -1.93, 2.04], ["O", 0.0, 0.0, 3.77], ["O", -2.68, -2.73, -0.15]], "-5, not settled": [["Zr", 1.63, -1.68, 0.04], ["Zr", -1.67, 1.65, 0.04], ["Pb", 1.14, 1.0, -1.85], ["Pb", -1.23, -1.09, -1.8], ["Pb", -1.28, -1.25, 1.76], ["Pb", 1.23, 1.26, 1.81], ["O", -3.1, 0.02, 0.52], ["O", 1.91, -1.36, -2.11], ["O", -1.43, 1.93, 2.06], ["O", -2.04, 1.29, -2.06], ["O", 1.45, -1.97, 2.04], ["O", 0.16, -3.18, -0.33], ["O", -0.36, 3.21, -0.27], ["O", 3.24, -0.31, 0.23], ["O", -0.02, -0.03, 3.7], ["O", 2.72, 2.74, -0.09]]}}}, "notes": {"on all the methods": ["Charges from +5 to −5 were calculated, in a supercell of 80 atoms whose images lie 10.1 Å apart. There, at one mean-value k-point, away from Γ, VASP relaxed 210 defect structures with PBEsol, and then, with r²SCAN, the best at each charge that the defect held. A relaxation stops, often at its first step in the second functional, once it is predicted to gain under 4 meV more in the first or 8 meV in the second (16 after its first step), and that gain is counted. One that runs out of steps may have up to 50 meV left. The size correction (after Kumagai and Oba) uses a static permittivity of 46 to 157 by axis. Each of three sites of O had its own search through the charges. The numbers here are for the site O2, on which the defect costs least in PBEsol at a charge of −3. Of the five sites that O has, only three were calculated.", "An element's sites are numbered in the order in which the structure lists them.", "Every value leaves out spin–orbit coupling, which in r²SCAN narrows the host's gap by 0.29 eV (9%).", "The host was relaxed with its symmetry kept. On a coarser k-mesh that both codes took, VASP's gap with the supercell's PAW files differs from our DFT code's in HSE06 by +0.016 eV (+0.4%), and in DD-RSH-CAM by +0.048 eV (+1.1%). The conduction-band bottom is set by our DFT code's gap, so depths below it from VASP's cells would change by as much against VASP's own.", "DD-RSH-CAM's share of exact exchange comes from the electronic permittivity in r²SCAN, and wasn't made self-consistent. Fitted to the screening in the random-phase approximation on r²SCAN's bands, its inverse range is 1.36 Å⁻¹.", "The search can miss a lower structure. In the quickest 59 settled defects of a random sample, twelve further random starting structures at each charge that they held lowered the least energy at some Fermi level by over 0.1 eV in 8, in r²SCAN's first supercell, and by up to 1.3 eV (26% of that gap). This record's search had no such random structures.", "To scale any error here, 0.1 eV is 2.6% of this crystal's gap in HSE06. The tests and other runs of ours that the methods' notes cite mostly used earlier builds of the programs."], "on r²SCAN": ["The band edges are HSE06's, by our DFT code, 3.9 eV apart, with the top placed by VASP. Aligned by the mean electrostatic potential, HSE06's valence-band top lies 0.45 eV below r²SCAN's, and its conduction-band bottom 0.14 eV above r²SCAN's, whose gap is 3.27 eV with the supercell's settings. Unless it is said below, a deep level stays put while those edges move, so its depth changes by that edge's shift.", "The defect's levels aren't settled, since at a charge of +1 and −1 a rearrangement reached the far half of the cell. Started from the same rearrangement, the perfect supercell falls by 0.31 eV in PBEsol, so at the search's rough settings the crystal itself isn't stable.", "The study goes on without counting those runs of the defect, so none of the numbers below is settled. As the Fermi level rises through the gap, the defect's charge goes from +5 to +4, then −3, then −5. (+5/+4) lies 2.93 eV above the valence-band top and 0.92 eV below the conduction-band bottom. (+4/−3) lies 2.94 eV above the valence-band top and 0.92 eV below the conduction-band bottom. It takes more than one electron at once (negative U), and there the charge +3 lies 0.46 eV higher, +2 lies 0.79 eV higher, +1 lies 1.18 eV higher, 0 lies 0.97 eV higher, −1 lies 0.77 eV higher and −2 lies 0.54 eV higher. (−3/−5) lies 3.58 eV above the valence-band top and 0.28 eV below the conduction-band bottom. It takes more than one electron at once (negative U), and there the charge −4 lies 0.24 eV higher.", "At a charge of −3, it has 2 Zr at 2.30 Å and 4 Pb at 2.53 Å, where O had 2 Zr at 2.04 Å. At a charge of −5, it has 2 Zr at 2.34 Å and 4 Pb at 2.39 to 2.52 Å, where O had 2 Zr at 2.04 Å, and 4 Pb atoms have moved 0.6 to 0.8 Å towards the defect's site. At a charge of +4, with one unpaired electron, it has 3 O at 1.39 Å, where O had 2 Zr at 2.04 Å (of which 2 Zr are now 3.32 to 3.46 Å away), and lies 2.5 Å off the site, and 2 O atoms have moved 1.0 Å towards the defect's site. At a charge of +5, it has 3 O at 1.37 to 1.40 Å, where O had 2 Zr at 2.04 Å (of which 2 Zr are now 3.25 to 3.49 Å away), and lies 2.4 Å off the site, and one O atom has moved 1.2 Å towards the defect's site.", "Formation energy, not settled: 2.59 eV with the Fermi level in mid-gap (−7.05 eV at the valence-band top and 4.34 eV at the conduction-band bottom), under the conditions of growth that favour the defect most, with chemical potentials, counted from the elements at 0 K, of −3.02 eV for B and −2.49 eV for O, in equilibrium with elemental Pb, solid PbO from the Materials Project and solid Pb₈O₃(B₂O₅)(BO₃)₂ from the Materials Project. Where the energy is below zero, the defect would form until it had moved the Fermi level. These energies put the crystal 34 meV per atom above its competing phases of other formulas, so it is taken as level with them, which narrows the chemical potentials' range or fixes them.", "At a charge of +4 the defect can capture a hole from the valence-band top, which frees 2.93 eV. Its luminescence isn't settled, since its levels aren't, so these numbers are only for information. The atoms then move, by 7.4 amu^½ Å in mass-weighted distance, and give 1.07 eV to phonons, so the emission peaks at 1.86 eV. Of that relaxation, 0.30 eV is the correction for the cell's size, mostly for the ions' polarisation beyond it. The motion and its forces are only those within the cell. By the forces that set off that motion, the phonons' mean energy is 37 meV, and so the Huang–Rhys factor is 29. That makes the band 0.47 eV wide at half its height in the cold, and 0.60 eV at 300 K. The two states' parabolas cross 0.81 eV up, which is the classical barrier to capture without light. Any error in HSE06's gap passes into these energies.", "At a charge of +5, +1 and −1 at least one starting structure didn't settle, or moved atoms too far out for this cell, and is left out. That near the conduction-band bottom, and at so high a charge, (−3/−5) may not lie in the gap at all, given the error of the correction for the cell's size. At a charge of +5 the correction for the cell's size is 0.3 eV. It takes the charge as a point, and hasn't been tested here at so high a charge, so what rests on that state is less sure than usual. The search stops at a charge of −5, though the defect may have room for more electrons. So a level may be missing, and the formation energy too high where the Fermi level is high.", "The levels on the other sites are only for information, and are from r²SCAN's energies, counted from HSE06's valence-band top. On O1 it costs 0.26 eV less in mid-gap, and has (+5/−3) unsettled at 2.99 eV; (−3/−5) at 3.46 eV. On O3 it costs 0.29 eV less in mid-gap, and has (+5/+4) at 2.70 eV; (+4/−3) at 3.10 eV; (−3/−5) at 3.32 eV. So a lower state on another site may have been missed.", "These further numbers aren't settled. States at a charge of +1 and −1 aren't counted, since a rearrangement reached the far half of the cell. If they are counted, then by r²SCAN's own states, at +5, +4, +3, +2, +1, 0, −1, −2, −3, −4 and −5, the uncounted state at a charge of +1 misses being stable by 0.68 eV, and the uncounted state at a charge of −1 misses being stable by 0.66 eV. A rearranged cell's energy may include the 0.31 eV that the perfect supercell gains too.", "The chemical potentials rest on energies at 0 K in r²SCAN, by our DFT code, of the elements, the host and any competing phases, each relaxed within its symmetry and searched for lower magnetic states in small cells. Those phases were picked from lists of known and predicted crystals by earlier calculations and learned potentials' estimates, so one may have been missed. Unmeasured cells that seem to be only the host with a little of the guest weren't counted.", "At a charge of +4 and +5 it has moved so far that it is really an interstitial beside a vacancy.", "Only the nearest neighbours are listed, so longer bonds may be left out."], "on HSE06": ["The defect's levels aren't settled, since at a charge of +1 and −1 a rearrangement reached the far half of the cell. Started from the same rearrangement, the perfect supercell falls by 0.31 eV in PBEsol, so at the search's rough settings the crystal itself isn't stable. The study goes on without counting those runs of the defect, so none of the numbers below is settled.", "Our DFT code then relaxed the perfect cell and 14 of the defect's structures in HSE06, on the same lattice. The perfect cell's atoms moved by up to 0.05 Å, which gained 0.08 eV, and the defect's structures were given the same moves beforehand. The valence-band top and the gap of 3.92 eV are HSE06's by our DFT code for the crystal's own cell, whose atoms were relaxed likewise, but on a k-mesh and with its symmetry kept. That widened the gap by 0.07 eV.", "At each structure's end our DFT code searched for a lower electronic state, with the net spin free. The atoms were held in that search, so it can miss a state that is lower only once they have moved. For the states that count it found none more than 0.03 eV lower.", "As the Fermi level rises through the gap, the defect's charge goes from +5 to −3, then −5. (+5/−3) lies 3.01 eV above the valence-band top and 0.91 eV below the conduction-band bottom. It takes more than one electron at once (negative U), and there the charge +4 lies 0.03 eV higher, +3 lies 0.66 eV higher, +2 lies 1.00 eV higher, +1 lies 1.44 eV higher, 0 lies 1.24 eV higher, −1 lies 0.90 eV higher and −2 lies 0.77 eV higher. (−3/−5) lies 3.55 eV above the valence-band top and 0.38 eV below the conduction-band bottom. It takes more than one electron at once (negative U), and there the charge −4 lies 0.25 eV higher.", "Counting from the valence-band top, the study from r²SCAN's energies, in HSE06's gap of 3.85 eV on r²SCAN's structure, has (+5/+4) at 2.93 eV; (+4/−3) at 2.94 eV; (−3/−5) at 3.58 eV.", "At a charge of −3, it has 2 Zr at 2.32 Å and 4 Pb at 2.51 Å, where O had 2 Zr at 2.03 Å. At a charge of −5, it has 2 Zr at 2.35 Å and 4 Pb at 2.38 to 2.48 Å, where O had 2 Zr at 2.03 Å, and 4 Pb atoms have moved 0.7 to 0.9 Å towards the defect's site. At a charge of +5, it has 3 O at 1.38 Å, where O had 2 Zr at 2.03 Å (of which 2 Zr are now 3.23 to 3.49 Å away), and lies 2.4 Å off the site, and one O atom has moved 1.3 Å towards the defect's site.", "The defect's own relaxation in HSE06 gained 0.07 eV at +5, 0.06 eV at +4, 0.09 eV at +3, 0.10 eV at +2, 0.09 eV at +1, 0.06 eV at 0, 0.09 eV at −1, 0.07 eV at −2, 0.07 eV at −3, 0.10 eV at −4 and 0.15 eV at −5.", "At a charge of +4 the defect can capture a hole from the valence-band top, which frees 3.04 eV. Its luminescence isn't settled, since its levels aren't, so these numbers are only for information. The atoms then move, by 8.1 amu^½ Å in mass-weighted distance, and give 1.19 eV to phonons, so the emission peaks at 1.86 eV. Of that relaxation, 0.33 eV is the correction for the cell's size, mostly for the ions' polarisation beyond it. The motion and its forces are only those within the cell. By the forces that set off that motion, the phonons' mean energy is 37 meV, and so the Huang–Rhys factor is 32. That makes the band 0.50 eV wide at half its height in the cold, and 0.63 eV at 300 K. The two states' parabolas cross 0.73 eV up, which is the classical barrier to capture without light. Any error in HSE06's gap passes into these energies. This capture is at the level (+5/+4), 3.04 eV above the valence-band top and 0.88 eV below the conduction-band bottom. That isn't among the levels above, since the state at a charge of +4 misses being stable by 0.03 eV where it comes nearest. In that state, with one unpaired electron and 59% of the atoms' spin on one Pb and two Zr, it has 3 O at 1.38 Å, where O had 2 Zr at 2.03 Å (of which 2 Zr are now 3.31 to 3.46 Å away), and lies 2.5 Å off the site, and 2 O atoms have moved 1.0 Å towards the defect's site.", "At a charge of +5, +1 and −1 at least one starting structure didn't settle, or moved atoms too far out for this cell, and is left out. At a charge of +5 the correction for the cell's size is 0.3 eV. It takes the charge as a point, and hasn't been tested here at so high a charge, so what rests on that state is less sure than usual. The search stops at a charge of −5, though the defect may have room for more electrons. So a level may be missing where the Fermi level is high.", "The levels on the other sites are only for information, and are from r²SCAN's energies, counted from HSE06's valence-band top. On O1 it costs 0.26 eV less in mid-gap, and has (+5/−3) unsettled at 2.99 eV; (−3/−5) at 3.46 eV. On O3 it costs 0.29 eV less in mid-gap, and has (+5/+4) at 2.70 eV; (+4/−3) at 3.10 eV; (−3/−5) at 3.32 eV. So a lower state on another site may have been missed.", "These further numbers aren't settled. States at a charge of +1 and −1 aren't counted, since a rearrangement reached the far half of the cell before the hybrid's own relaxation. If they are counted, then by HSE06's own states, at +5, +4, +3, +2, +1, 0, −1, −2, −3, −4 and −5, the uncounted state at a charge of +1 misses being stable by 0.72 eV, and the uncounted state at a charge of −1 misses being stable by 0.55 eV. A rearranged cell's energy may include the 0.31 eV that the perfect supercell gains too.", "At a charge of +5 it has moved so far that it is really an interstitial beside a vacancy.", "Only the nearest neighbours are listed, so longer bonds may be left out."], "on DD-RSH-CAM": ["The defect's levels aren't settled, since at a charge of +1 and −1 a rearrangement reached the far half of the cell. Started from the same rearrangement, the perfect supercell falls by 0.31 eV in PBEsol, so at the search's rough settings the crystal itself isn't stable. The study goes on without counting those runs of the defect, so none of the numbers below is settled.", "Our DFT code then relaxed the perfect cell and 14 of the defect's structures in DD-RSH-CAM, on the same lattice. The perfect cell's atoms moved by up to 0.17 Å, which gained 0.35 eV, and the defect's structures were given the same moves beforehand. The valence-band top and the gap of 4.42 eV are DD-RSH-CAM's by our DFT code for the crystal's own cell, whose atoms were relaxed likewise, but on a k-mesh and with its symmetry kept. That widened the gap by 0.08 eV. DD-RSH-CAM's share of exact exchange falls from 100% at short range to 18% at long range, which is the inverse of the crystal's electronic permittivity, and is half way between at 0.4 Å. Where a band edge is made of d levels whose shell isn't full, DD-RSH-CAM's gap can be far too wide: by 1 to 3 eV in the monoxides from MnO to NiO (Liu et al., 2020, J. Phys.: Condens. Matter 32, 015502). In our tests it is 0.7 eV too wide in TiO₂, whose shell is empty, and in LiCoO₂, whose cobalt has no moment, it is 6.5 eV where HSE06 gives 4.2.", "At each structure's end our DFT code searched for a lower electronic state, with the net spin free. The atoms were held in that search, so it can miss a state that is lower only once they have moved. For the states that count it found none more than 0.03 eV lower.", "Its levels in DD-RSH-CAM aren't settled, since not every run finished soundly.", "Counting from the valence-band top, the study from r²SCAN's energies, in HSE06's gap of 3.9 eV, has (+5/+4) at 2.93 eV; (+4/−3) at 2.94 eV; (−3/−5) at 3.58 eV. That puts (+5/+4) 0.92 eV, (+4/−3) 0.92 eV and (−3/−5) 0.28 eV below HSE06's conduction-band bottom.", "These further numbers aren't settled. States at a charge of +3, +2 and −5 aren't counted, since in the hybrid even the atoms far from the defect moved a long way. States at a charge of +1 and −1 aren't counted, since a rearrangement reached the far half of the cell before the hybrid's own relaxation. If they are counted, then by DD-RSH-CAM's own states, at +5, +4, +3, +2, +1, 0, −1, −2, −3, −4 and −5, (+5/−3) lies 0.90 eV below the conduction-band bottom, (−3/−5) lies 0.78 eV below the conduction-band bottom, the uncounted state at a charge of +1 misses being stable by 0.56 eV, the uncounted state at a charge of −1 misses being stable by 0.46 eV, the uncounted state at a charge of +3 misses being stable by 0.83 eV and the uncounted state at a charge of +2 misses being stable by 1.09 eV. A rearranged cell's energy may include the 0.31 eV that the perfect supercell gains too."]}, "run_times": ["HSE06 single point, with a search for lower states, in our DFT code, 2 runs (80 atoms): 205 to 677 s each on 8 vCPUs (AMD EPYC, Intel Xeon).", "HSE06 relaxation, with a search for lower states, in our DFT code, 15 runs (80 atoms): 564 to 2,939 s each on 8 vCPUs (AMD EPYC, Intel Xeon).", "HSE06 band edges of the host in our DFT code (40 atoms): 43 s on 16 vCPUs (AMD EPYC).", "HSE06 relaxation of the host's own cell in our DFT code (40 atoms): 519 s on 8 vCPUs (Intel Xeon).", "HSE06 band edges of the host in our DFT code (40 atoms): 272 s on 8 vCPUs (Intel Xeon).", "DD-RSH-CAM single point, with a search for lower states, in our DFT code (80 atoms): 1,486 s on 8 vCPUs (Intel Xeon).", "DD-RSH-CAM relaxation, with a search for lower states, in our DFT code, 15 runs (80 atoms): 2,408 to 16,808 s each on 8 vCPUs (AMD EPYC, Intel Xeon).", "DD-RSH-CAM band edges of the host in our DFT code (40 atoms): 105 s on 16 vCPUs (AMD EPYC).", "DD-RSH-CAM relaxation of the host's own cell in our DFT code (40 atoms): 431 s on 8 vCPUs (AMD EPYC).", "DD-RSH-CAM band edges of the host in our DFT code (40 atoms): 444 s on 8 vCPUs (Intel Xeon)."]}